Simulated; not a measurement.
{"formula": "Au4GaSn", "space_group": "C2/m", "property": "plasma frequency and Fermi velocity", "method": {"name": "r²SCAN", "program": "The DFT code and BoltzTraP2 26.3.1", "known_error": "In our tests on 28 metals, its plasma frequencies missed the measured ones by 13% in the median and were mostly too high, most of all in the magnets Fe and FeSn, at 1.7 and 2.6 times the measured."}, "notes": ["BoltzTraP2 interpolated the bands from 3913 irreducible k-points. The sums over the Fermi surface are at 300 K, without spin–orbit coupling. The plasma frequency is Drude's, unscreened. All electrons are taken to have one mean free path λ, which isn't calculated. Correlations that make electrons heavier are left out."], "values": {"plasma_frequency_eV": 7.12, "rms_fermi_velocity_1e5_m_per_s": 11.2, "resistivity_times_mean_free_path_1e-16_ohm_m2": 11.4, "lowest_plasma_frequency_eV": 6.49, "highest_plasma_frequency_eV": 7.47, "resistivity_times_mean_free_path_along_best_axis_1e-16_ohm_m2": 10.5, "resistivity_times_mean_free_path_along_worst_axis_1e-16_ohm_m2": 13.4}, "structure": {"cell": {"a": 5.21, "b": 5.33, "c": 8.201, "beta": 93.53}, "sites": [["Au", "4i", 0.0337, 0, 0.6782], ["Au", "4i", 0.4491, 0, 0.1601], ["Ga", "2a", 0, 0, 0], ["Sn", "2d", 0, 0.5, 0.5]], "relaxed_in": "r²SCAN", "starting_structure": "a calculated one from the Alexandria database"}, "ground_state": {"method": "r²SCAN", "program": "dft", "energy_above_hull_meV_per_atom": 61, "magnetic_order": "none"}, "notes_on_the_results": {"notes": ["The plasma frequency is 7.47 eV along b, 7.37 at 6° from the normal to the bc plane and 6.49 at 6° from c, with a root mean square of 7.12. On their own k-mesh, these sums have 0.29 states per eV and atom at the Fermi level.", "The resistivity times λ is 13.4 × 10⁻¹⁶ Ω m² at 6° from c and 10.5 across that direction, with a harmonic mean of 11.4."]}, "run_times": {"this_property": ["r²SCAN single point with band energies (6 atoms, 432 k-points, bands at 185 k-points): 34 s on 4 vCPUs (AMD EPYC).", "r²SCAN single point with band energies, 8 runs (6 atoms, 432 k-points): from 10 s (bands at 1,305 k-points) to 17 s (bands at 1,304 k-points) on 16 vCPUs (AMD EPYC), summing to 1.8 min.", "BoltzTraP2, band interpolation and Boltzmann transport, 3 runs (6 atoms, 5 bands): from 11 s (185 irreducible k-points) to 27 s (1,379 irreducible k-points) on 4 vCPUs (AMD EPYC), summing to 49 s.", "BoltzTraP2, band interpolation and Boltzmann transport (6 atoms, 5 bands, 3,913 irreducible k-points): 46 s on 32 vCPUs (AMD EPYC).", "Together these used 59 vCPU-minutes."]}}